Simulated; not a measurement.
{"formula": "Ag2MgGeO4", "space_group": "I-4", "property": "point defect", "of": {"defect": "Mg on Ge's site"}, "method": {"name": "r²SCAN supercell at one k-point, searched from several starting structures in PBEsol, relaxed in VASP, given its energies by single points in our DFT code, corrected for its size, and set against HSE06's band edges", "program": "VASP 6.6.1 for the supercells' structures, with our DFT code for their energies, our DFT code for the band edges and the permittivity, and pydefect 0.10.1 for the correction", "known_error": "This sort of defect wasn't checked systematically, but donors' levels deeper than 0.1 eV were 0.4 eV from measured ones on average, and anion vacancies' 0.6 eV; formation energies were 0.5 eV off for Schottky and Frenkel pairs, nearly all in halides, and a like calculation of neutral oxygen vacancies was 0.8 eV off. All those tests but the oxygen vacancies' had VASP's energies for the supercells, and not our DFT code's. The cells weren't relaxed again in our DFT code, which would usually change the energies only slightly."}, "notes": ["Charges from +2 to −2 were calculated, in a supercell of 64 atoms whose images lie 10.1 Å apart. There, at one mean-value k-point, away from Γ, VASP relaxed 18 defect structures with PBEsol, and then, with r²SCAN, the best at each charge that the defect held. A relaxation stops, often at its first step in the second functional, once it is predicted to gain under 4 meV more in the first or 8 meV in the second, and that gain is counted. One that runs out of steps may have up to 50 meV left. The size correction (after Kumagai and Oba) uses a static permittivity of 8.4 to 12.4 by axis.", "Each charge's spin was chosen at a k-point that splits degenerate levels, and in PBEsol unless another came close there, so a higher one may be the true one. Only the nearest neighbours are listed, so longer bonds may be left out.", "The remaining notes are on the crystal's structure and ground state.", "r²SCAN puts Cu's and Ag's filled d levels too high, so such a compound's gap is typically 0.8 to 1.5 eV too narrow, and can close."], "caution": "Some of these results are doubtful; see the notes after them.", "values": {"host_band_gap_eV": 1.98, "stable_charges": null, "transition_levels": [{"charges": "0/-1", "above_valence_band_eV": null, "below_conduction_band_eV": null}, {"charges": "-1/-2", "above_valence_band_eV": null, "below_conduction_band_eV": null}], "formation_energy_with_fermi_level_at_valence_band_top_eV": {"0": null, "-1": null, "-2": 6.17}, "formation_energy_with_fermi_level_in_mid_gap_eV": null, "growth_for_these_energies": {"chemical_potentials_from_elements_at_0_K_eV": {"Mg": -5.88, "Ge": -4.87}, "in_equilibrium_with": ["the phases into which the crystal would decompose, in its place", "solid Ag₄GeO₄ (structure by analogy)", "solid Mg₂GeO₄ from the Materials Project", "solid Ag₅GeO₄ from the Materials Project", "solid MgGeO₃ from the Materials Project"]}, "unpaired_electrons": {"0": 2, "-1": 1, "-2": 0}}, "structure": {"cell": {"a": 5.054, "c": 8.599}, "sites": [["Ag", "2a", 0, 0, 0], ["Ag", "2c", 0, 0.5, 0.25], ["Mg", "2b", 0, 0, 0.5], ["Ge", "2d", 0, 0.5, 0.75], ["O", "8g", 0.1624, 0.2665, 0.6324]], "relaxed_in": "r²SCAN", "starting_structure": "a calculated one from the Alexandria database"}, "ground_state": {"method": "r²SCAN", "program": "our DFT code", "energy_above_hull_meV_per_atom": 42, "magnetic_order": "none"}, "notes_on_the_results": {"notes": ["Aligned by the mean electrostatic potential, HSE06's valence-band top lies 0.87 eV below r²SCAN's, and its conduction-band bottom 0.34 eV above r²SCAN's, whose gap is 0.78 eV with the supercell's settings. Unless it is said below, a deep level stays put while those edges move, so its depth changes by that edge's shift.", "The formation energies and levels are from single points in our DFT code with r²SCAN, at the same k-point, on the structures that VASP relaxed: the perfect cell's and the defect's at charges of +2, +1, 0, −1 and −2, and also as the trapped hole distorts it. The elements' energies are our DFT code's too, as the chemical potentials are. The structures, the spins, the orbitals that decide which states count and the relaxation that follows a capture are VASP's. So are r²SCAN's own gap and band edges above.", "At a charge of +2 the hole has a wide orbital made of the band's own states, so that hole's energy is counted from the valence-band top, and moves with it from r²SCAN to HSE06. It isn't clear whether one of its orbitals shifts with a band edge from r²SCAN to HSE06, which leaves its donor level (between 1.05 and 1.69 eV below the conduction-band bottom) unsettled.", "At a charge of −2, it has 4 O at 1.92 Å, where Ge had 4 O at 1.76 Å. At a charge of −1, with one unpaired electron and 68% of the atoms' spin on four Ag and four O, it has 4 O at 1.92 Å, where Ge had 4 O at 1.76 Å. At a charge of 0, with two unpaired electrons, it has 4 O at 1.93 Å, where Ge had 4 O at 1.76 Å. At a charge of +2, with four unpaired electrons, it has 4 O at 1.94 Å, where Ge had 4 O at 1.76 Å.", "By these energies the crystal can't form from O₂ at 1000 K and 1 bar (−1.10 eV for O), so, of the growths that its competing phases allow, the one that needs the least of that gas is taken, whether or not it is the best. These energies put the crystal 42 meV per atom above its competing phases of other formulas, so it is taken as level with them, which narrows the chemical potentials' range or fixes them.", "This method gives each carrier all of its band edge's move from r²SCAN to HSE06, or none of it, though a carrier may really take a part. Carriers that several atoms near the defect share are given none, which may leave the calculated state too low at a charge of +2, +1, 0 and −1. Carriers in a wide orbital are given all of it, which raises the calculated state by 0.9 eV at a charge of +2 and 0.9 eV at +1, and may be too much. So the energy at a charge of +2, +1, 0 or −1 turns on that, and isn't settled. That leaves the list of stable charges, the formation energy in mid-gap and the levels (+2/0), (0/−1) and (−1/−2) unsettled.", "At a charge of +2, but for the move of the valence-band top to HSE06's, holes are bound hardly more deeply than in the perfect crystal, if at all, and may lie on the host. So that charge isn't counted. Whether a charge more positive than 0 is stable isn't known, since that turns on an energy that this method can't give.", "These numbers aren't settled, and are only for information. With the Fermi level at the valence-band top, the formation energy came out at 2.29 eV at a charge of +2, 2.81 eV at +1, 2.87 eV at 0 and 4.26 eV at −1. Counted from the valence-band top, the runs put the level (+2/0) at 0.29 eV, the level (0/−1) at 1.38 eV and the level (−1/−2) at 1.91 eV. In mid-gap the formation energy came out at 2.87 eV.", "With two or more holes, this defect may have a lower structure than the search found, since two O atoms can then bond, and not every pair was tried. So the values that this is likeliest to change aren't given, and the others are for the structures that were found."]}, "run_times": {"this_property": ["Our DFT code, r²SCAN single point, 8 runs: from 3 s (8 atoms, 75 k-points) to 2.4 min (64 atoms, 1 k-point, spin-polarised, charged cell) on 4 vCPUs, summing to 9.1 min.", "Our DFT code, HSE06 single point with band energies (8 atoms, 128 k-points, bands at 1 k-point): 35 s on 16 vCPUs (Intel Xeon).", "Our DFT code, r²SCAN single point with band energies, 2 runs (8 atoms, 6×6×6 k-mesh): 6 s (bands at 4 k-points) and 22 s (bands at 18 k-points) on 4 vCPUs (Intel Xeon).", "Our DFT code, r²SCAN DFPT Γ-point phonons, permittivity and Born charges with their ground state (8 atoms, 6×6×6 k-mesh, further k-points of its own for the field's response): 1.9 min on 4 vCPUs (AMD EPYC 9R45).", "pydefect, finite-size charge corrections, 25 runs: 2 to 4 s each on 4 vCPUs, summing to 57 s.", "Its runs, timed or not, include those on the perfect crystal, and any on an element, but not those behind its hull of competing phases."]}}